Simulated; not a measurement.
{"material": "amorphous In₅₅Zn₄₅ oxide", "family": "amorphous oxide semiconductors", "design": {"base": "Zn", "second": "In", "second_percent": 55, "third": null, "third_percent": 0, "fourth": null, "fourth_percent": 0}, "nominal_atomic_percent": {"In": 24.18, "O": 56.04, "Zn": 19.78}, "method": "One cell of this glass, which learned potentials quenched from the melt and DFT then relaxed. One cell's values scatter about the glass's. Springs kept the hot anions from pairing. So fast a quench leaves more disorder than a real glass has, and the composition may really crystallise or unmix. VASP then calculated the cells in r²SCAN+rVV10 at one k-point, without spin. A cell counts as relaxed if no force is over 0.15 eV/Å. A learned potential proposes how the ions follow a strain or a field, and directions in which it slides are pinned. That can leave one cell's modulus a fifth too high. The moduli are Voigt's averages, an upper bound. Neighbours are counted within 1.32 times the cation's usual distance to its three nearest anions, and their means are over the cations. The mean bond length averages each kind of bond's median. The formation energy is from the elements' crystals and molecules, whose runs had their own cutoff and k-meshes, with no correction. The electrons' responses are plain r²SCAN's. ε∞ is from our DFT code, by perturbation theory on a 3×3×3 mesh, with the cells as VASP had relaxed them. The ions' part of κ is VASP's, with Born charges from a finite field at one k-point. The spectrum is VASP's, of independent electrons on a 3×3×3 mesh, with the empty bands raised by HSE06's shift. Tauc's line is fitted where α is 30,000 to 200,000 per cm, and no gap is given where it ends well below the cells' lowest transitions. The index is at 633 nm, from our DFT code's ε∞, with that spectrum's dispersion.", "check_against_measurements": {"summary": "Against measurements on dense films and bulk glasses of oxides and oxynitrides, this method's mean error, and its root-mean-square error in a change, were: density 1% low and 5% (45 cases); Young's modulus 18% low and 21% (29 cases); index 1% high and 3% (34 cases); dielectric constant κ 3% low and 37% (76 cases); Tauc gap 13% low and 23% (31 cases, and 1 with no value). Over amorphous materials of all sorts, they were 1% high and 2% for 50 bond lengths, and 1% high and 13% for 53 coordination numbers. No formation energy or thermal conductivity was compared. Those cases had ε∞ from VASP's finite field at one k-point, so the index and κ with our DFT code's ε∞ haven't been compared with measurements.", "properties": {"density": {"bar": "met", "least_change_taken_as_resolved": "12%"}, "Young's modulus": {"bar": "missed, with an error in a change of 21% (23% among films), against a bar of 11% and 64% for predicting no change", "least_change_taken_as_resolved": "26%"}, "refractive index": {"bar": "missed, with an error in a change of 4.1% among films, against a bar of 3.5% and 19% for predicting no change", "least_change_taken_as_resolved": "7%"}, "dielectric constant κ": {"bar": "missed, with an error in a change of 37% (45% among films), against a bar of 15% and 90% for predicting no change", "least_change_taken_as_resolved": "57%"}, "mean bond length": {"bar": "missed, with an error in a change of 2.7% among films, against a bar of 2% and 22% for predicting no change", "least_change_taken_as_resolved": "4%"}, "mean coordination number": {"bar": "missed, with an error in a change of 13% (15% among films), against a bar of 10% and 69% for predicting no change", "least_change_taken_as_resolved": "17%"}}}, "atoms_in_the_cell": {"In": 24, "O": 55, "Zn": 19}, "density_g_per_cm3": 6.453, "youngs_modulus_gpa": 105.038, "mean_coordination": 5.023, "mean_bond_length_angstrom": 2.106, "formation_energy_ev_per_atom": -1.68, "static_dielectric_constant": 14.637, "refractive_index": 2.213, "bulk_modulus_gpa": 99.12, "shear_modulus_gpa": 39.685, "electronic_dielectric_constant": 4.523, "hse06_gap_between_levels_at_gamma_ev": 2.066, "failures": [], "structure_from_the_learned_potential": {"cubic_cell_side_angstrom": 10.814, "positions_angstrom": {"In": [[9.92, 9.686, 4.799], [6.911, 0.703, 4.688], [2.179, 10.169, 0.079], [6.672, 1.739, 8.1], [4.686, 8.737, 4.352], [0.195, 7.15, 9.338], [4.633, 10.307, 8.735], [1.117, 1.519, 4.905], [9.785, 6.832, 6.518], [9.418, 1.744, 7.078], [10.086, 2.799, 10.063], [7.863, 9.217, 7.556], [1.093, 4.105, 6.949], [5.612, 5.534, 2.178], [7.323, 4.479, 9.638], [5.503, 7.636, 10.321], [10.616, 5.005, 1.371], [2.812, 4.764, 10.468], [3.995, 5.927, 5.008], [9.94, 0.945, 1.962], [7.784, 6.532, 4.22], [7.661, 2.892, 2.057], [7.531, 8.925, 2.227], [0.648, 9.957, 8.066]], "O": [[2.224, 2.379, 3.253], [3.603, 3.179, 0.676], [3.047, 10.213, 4.871], [4.259, 7.778, 6.186], [6.327, 9.356, 0.592], [0.342, 0.085, 3.559], [6.477, 4.151, 0.818], [1.546, 8.841, 1.739], [7.219, 6.551, 9.693], [9.764, 8.388, 7.96], [0.388, 8.081, 5.311], [8.423, 3.001, 8.605], [0.006, 0.175, 6.387], [8.87, 8.319, 3.649], [8.376, 1.29, 3.346], [5.801, 1.752, 1.865], [1.959, 5.176, 5.308], [4.258, 6.49, 0.916], [0.5, 9.232, 9.991], [2.451, 2.171, 6.34], [5.859, 0.809, 9.916], [7.524, 2.218, 6.151], [10.738, 5.609, 7.874], [8.153, 10.224, 5.762], [5.269, 0.486, 7.046], [7.394, 6.767, 1.971], [10.519, 2.967, 5.618], [9.021, 9.956, 1.132], [10.206, 6.995, 0.519], [3.774, 8.933, 10.038], [1.77, 8.243, 7.666], [7.382, 4.32, 3.829], [4.588, 6.32, 8.736], [0.294, 2.378, 8.29], [4.222, 4.482, 3.387], [5.347, 4.949, 6.301], [6.057, 8.724, 8.402], [7.662, 7.183, 6.361], [2.978, 7.541, 3.823], [0.977, 3.741, 0.207], [0.703, 0.984, 0.57], [5.216, 1.98, 4.635], [1.978, 6.586, 10.216], [6.02, 9.975, 3.409], [8.634, 1.77, 0.436], [1.36, 5.727, 2.528], [2.683, 3.934, 8.457], [2.514, 0.22, 8.861], [9.135, 4.626, 10.733], [5.645, 3.391, 8.984], [8.319, 0.252, 8.521], [3.33, 0.179, 1.654], [9.74, 5.742, 4.706], [9.832, 3.392, 2.49], [5.706, 6.862, 3.95]], "Zn": [[3.932, 1.044, 5.77], [2.209, 10.123, 3.064], [2.009, 2.209, 1.244], [4.458, 4.498, 7.931], [7.763, 0.101, 10.498], [0.803, 6.562, 4.193], [2.225, 4.264, 3.499], [5.817, 7.007, 7.244], [2.313, 8.491, 5.819], [4.332, 2.491, 2.933], [3.072, 7.488, 8.796], [2.269, 2.007, 8.35], [5.301, 2.515, 0.053], [2.625, 7.2, 1.799], [9.349, 3.829, 4.327], [8.383, 6.521, 0.365], [5.234, 10.733, 1.504], [10.559, 8.83, 1.035], [6.245, 3.581, 5.276]]}}, "structure_relaxed_by_dft": {"cubic_cell_side_angstrom": 10.787, "positions_angstrom": {"In": [[9.886, 9.672, 4.771], [6.883, 0.705, 4.678], [2.166, 10.141, 0.072], [6.662, 1.722, 8.079], [4.677, 8.733, 4.368], [0.184, 7.132, 9.328], [4.614, 10.263, 8.705], [1.13, 1.496, 4.898], [9.77, 6.808, 6.497], [9.405, 1.752, 7.054], [10.074, 2.779, 10.048], [7.837, 9.176, 7.534], [1.101, 4.093, 6.935], [5.598, 5.503, 2.183], [7.305, 4.464, 9.604], [5.489, 7.604, 10.299], [10.592, 4.993, 1.373], [2.826, 4.767, 10.449], [3.986, 5.925, 5.002], [9.92, 0.948, 1.95], [7.767, 6.515, 4.204], [7.638, 2.88, 2.043], [7.498, 8.905, 2.224], [0.621, 9.94, 8.053]], "O": [[2.216, 2.368, 3.249], [3.611, 3.186, 0.7], [3.027, 10.214, 4.873], [4.25, 7.768, 6.195], [6.302, 9.325, 0.583], [0.343, 0.087, 3.535], [6.46, 4.143, 0.802], [1.55, 8.825, 1.735], [7.205, 6.535, 9.643], [9.734, 8.359, 7.944], [0.372, 8.072, 5.295], [8.409, 2.999, 8.571], [0.0, 0.173, 6.358], [8.854, 8.29, 3.625], [8.361, 1.272, 3.344], [5.798, 1.742, 1.864], [1.963, 5.181, 5.306], [4.243, 6.455, 0.916], [0.476, 9.219, 9.975], [2.446, 2.193, 6.332], [5.833, 0.795, 9.881], [7.509, 2.217, 6.13], [10.722, 5.591, 7.858], [8.107, 10.177, 5.734], [5.277, 0.458, 7.013], [7.355, 6.755, 1.957], [10.509, 2.958, 5.6], [8.99, 9.934, 1.136], [10.182, 6.975, 0.543], [3.758, 8.899, 10.026], [1.749, 8.232, 7.65], [7.361, 4.316, 3.798], [4.56, 6.281, 8.742], [0.3, 2.356, 8.275], [4.215, 4.47, 3.402], [5.351, 4.957, 6.296], [6.037, 8.693, 8.386], [7.644, 7.151, 6.341], [2.966, 7.548, 3.822], [0.991, 3.744, 0.207], [0.689, 0.996, 0.535], [5.202, 1.985, 4.619], [1.966, 6.58, 10.207], [5.994, 9.956, 3.396], [8.6, 1.762, 0.427], [1.364, 5.716, 2.522], [2.673, 3.922, 8.453], [2.516, 0.208, 8.83], [9.118, 4.616, 10.698], [5.63, 3.368, 8.951], [8.31, 0.241, 8.493], [3.313, 0.206, 1.635], [9.721, 5.721, 4.68], [9.809, 3.366, 2.469], [5.691, 6.864, 3.944]], "Zn": [[3.929, 1.068, 5.771], [2.214, 10.098, 3.061], [2.009, 2.203, 1.235], [4.439, 4.471, 7.903], [7.748, 0.081, 10.47], [0.805, 6.569, 4.17], [2.217, 4.254, 3.499], [5.811, 6.957, 7.237], [2.292, 8.475, 5.805], [4.306, 2.473, 2.916], [3.055, 7.467, 8.763], [2.273, 2.0, 8.35], [5.284, 2.503, 0.044], [2.613, 7.183, 1.773], [9.335, 3.808, 4.311], [8.358, 6.5, 0.365], [5.214, 10.709, 1.482], [10.527, 8.806, 1.059], [6.234, 3.582, 5.258]]}}, "run_times": ["melt and quench on the learned potential PET-MAD-S 1.6, 6 runs (98 to 100 atoms): 5,509 to 9,706 s each on 4 vCPUs (AMD EPYC, Intel Xeon).", "r²SCAN response to a field in our DFT code, 4 runs (98 to 100 atoms): 29 to 33 s each on one H100."]}